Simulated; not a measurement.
{"material": "amorphous Si₃N₄ on monolayer MoS₂", "family": "amorphous insulators on monolayer channels", "design": {"channel": "MoS2", "host": "Si", "guest": null, "share": 0.3, "nitrogen": 1}, "what": "one periodic stack of amorphous Si₃N₄ and monolayer MoS₂, with two interfaces", "formula": "Mo12H8N88S24Si64", "method": "A stack is periodic, with one perfect trigonal prismatic sheet of 12 formula units between the two faces of a film of the insulator. The film was melted and quenched alone by the learned potential PET-MAD, with every mass set to 25 u, and four hydrogens on each face, which extra anions balance (two H₂O in an oxide). Restraints kept it within 21 Å, the anions apart, and each hydrogen on an anion near its face. That potential, with D3's dispersion, laid the sheet on the film and set the stack's height. Then r²SCAN+rVV10 relaxed its atoms for up to about eight steps at Γ, and r²SCAN at one other k-point lined up the sheet and the film's middle by the potentials at their atoms. The insulator's edges are medians over 4 cells of the glass alone, which PET-MAD quenched and r²SCAN relaxed. They are from PBE0 with 1/ε∞ of exact exchange, in one snapshot of PET-MAD's zero-point and 300 K vibrations. The sheet is cut from the 2H crystal, as r²SCAN+rVV10 relaxes that. Its edges are the free sheet's in HSE06, each moved as spin–orbit coupling moves r²SCAN's. The code is our DFT code, but for the crystal, the spin–orbit shifts and the glass's ε∞, which are VASP's.", "check_against_measurements": {"summary": "This method failed its check, against 20 barriers for holes by photoemission on MoS₂ and WS₂ of one or more layers. A change of insulator was 1.31 eV off (root mean square), where 0.5 was allowed and predicting no change gives 1.28. The values were 1.0 eV off, and the worst, one each of TiO₂ and ZnO, 2.5 eV. Three changes of channel on silica were 0.95 eV off, against 0.57. Six conduction edges by internal photoemission were from 0.4 eV too low to 1.4 eV too high. These figures are from before hydrogen was tethered to the anions in the melt. The channel's gap, which the barrier for electrons subtracts, is unchecked, as are the density, the permittivity and the bonds.", "properties": {}}, "caveats": ["The barriers rest on the dipoles of the film's faces, which the potential and the assumed amount of hydrogen set, and the standard errors leave that out. The potential feels no long-range field, and nothing keeps a film unpolarised. So a stack's barriers are for the film's middle, between faces whose own can differ by 2 eV. An insulator that is grown on a sheet may meet it quite differently, and its screening of the sheet's gap isn't included.", "A stack has a gap if r²SCAN gives it over 0.3 eV at its one k-point. The others are averaged in, and the mean is unsound if they are the majority.", "By our own rule, a cell is partly crystallised if its cations' strongest Bragg peak is over half a perfect crystal's. Glassy ones have 0.15 to 0.4 of it, and some lie between.", "The hybrid's gaps of these glasses can miss those of real films by about 2 eV either way. Silica's is 9.9 eV against a measured 8.9 (Afanas'ev and Stesmans, 2000).", "The quick quench leaves defects in some films, such as molecules of water, or silicon with under four anions."], "this_stack": {"electron_barrier_ev": 2.107, "hole_barrier_ev": 0.459, "r2scan_gap_at_one_k_point_ev": 0.054}, "mean_of_all_stacks": {"electron_barrier_ev": 1.684, "hole_barrier_ev": 0.883, "percent_with_a_gap": 62.5}, "partly_crystallised": false, "strongest_bragg_peak_of_the_cations": 0.166, "closest_pair_across_without_hydrogen": {"atoms": "S–Si", "angstrom": 2.67}, "hydrogens_on_no_anion": 0, "oxygens_with_two_or_more_hydrogens": 0, "silicons_with_under_four_anions": 8, "quench_ps": 14.1, "structure_from_learned_potential": {"lattice_angstrom": [[11.0, 0.0, 0.0], [-5.5, 9.526, 0.0], [0.0, 0.0, 26.564]], "sites_fractional": [["Mo", 0.1863, 0.6778, 0.0576], ["S", 0.8533, 0.344, 0.9992], ["S", 0.8521, 0.3438, 0.1164], ["Mo", 0.3531, 0.0115, 0.0568], ["S", 0.0196, 0.6776, 0.9992], ["S", 0.0194, 0.6771, 0.1162], ["Mo", 0.1869, 0.1775, 0.0584], ["S", 0.8525, 0.845, 0.9997], ["S", 0.8524, 0.844, 0.116], ["Mo", 0.3529, 0.5113, 0.0577], ["S", 0.0201, 0.1754, 0.0013], ["S", 0.0208, 0.1791, 0.1171], ["Mo", 0.5198, 0.8442, 0.0581], ["S", 0.186, 0.5106, 0.9993], ["S", 0.1866, 0.5119, 0.1165], ["Mo", 0.5195, 0.3447, 0.0565], ["S", 0.1848, 0.0109, 0.999], ["S", 0.188, 0.0112, 0.1161], ["Mo", 0.6854, 0.6774, 0.058], ["S", 0.3514, 0.3442, 0.9989], ["S", 0.3546, 0.3456, 0.1161], ["Mo", 0.8528, 0.0111, 0.0589], ["S", 0.5198, 0.6779, 0.9993], ["S", 0.5187, 0.6773, 0.1166], ["Mo", 0.6859, 0.1771, 0.0572], ["S", 0.3537, 0.8437, 0.9988], ["S", 0.3528, 0.8456, 0.1159], ["Mo", 0.853, 0.5106, 0.0577], ["S", 0.5199, 0.178, 0.998], ["S", 0.5192, 0.1797, 0.1139], ["Mo", 0.0197, 0.8443, 0.0579], ["S", 0.6875, 0.5125, 0.9988], ["S", 0.6856, 0.51, 0.1159], ["Mo", 0.0197, 0.344, 0.0583], ["S", 0.6878, 0.0096, 1.0], ["S", 0.6852, 0.0116, 0.117], ["N", 0.8634, 0.1139, 0.8146], ["Si", 0.9815, 0.9356, 0.4649], ["Si", 0.666, 0.2592, 0.4152], ["Si", 0.5902, 0.1837, 0.7483], ["Si", 0.6777, 0.6642, 0.3421], ["Si", 0.8732, 0.9631, 0.7907], ["N", 0.9664, 0.2292, 0.8966], ["Si", 0.3016, 0.7906, 0.2736], ["N", 0.0505, 0.6367, 0.6539], ["N", 0.0006, 0.0823, 0.6331], ["Si", 0.366, 0.5558, 0.677], ["Si", 0.4333, 0.713, 0.3649], ["N", 0.0803, 0.0776, 0.507], ["Si", 0.2007, 0.5178, 0.5208], ["N", 0.4283, 0.3636, 0.7794], ["Si", 0.9508, 0.3801, 0.5372], ["Si", 0.096, 0.9279, 0.7386], ["N", 0.818, 0.0883, 0.3245], ["N", 0.9873, 0.0074, 0.74], ["N", 0.224, 0.2111, 0.7064], ["N", 0.7651, 0.9593, 0.4042], ["N", 0.8405, 0.2732, 0.4145], ["N", 0.2531, 0.3912, 0.5255], ["Si", 0.1902, 0.018, 0.8444], ["Si", 0.2126, 0.2165, 0.3111], ["Si", 0.7299, 0.3623, 0.6111], ["Si", 0.8879, 0.0933, 0.5875], ["N", 0.6786, 0.6724, 0.4079], ["N", 0.0957, 0.4897, 0.5737], ["N", 0.8923, 0.8664, 0.8377], ["N", 0.0487, 0.4598, 0.483], ["Si", 0.9115, 0.7303, 0.8146], ["N", 0.225, 0.0423, 0.782], ["N", 0.4696, 0.8211, 0.4156], ["N", 0.6297, 0.8144, 0.4931], ["N", 0.8034, 0.386, 0.5514], ["N", 0.1447, 0.1401, 0.8661], ["N", 0.6725, 0.3549, 0.764], ["N", 0.7103, 0.1415, 0.7251], ["N", 0.4277, 0.7844, 0.2413], ["N", 0.2823, 0.1709, 0.2481], ["Si", 0.1541, 0.9873, 0.2546], ["Si", 0.1434, 0.6749, 0.3503], ["Si", 0.0237, 0.3897, 0.4224], ["N", 0.5544, 0.0559, 0.7962], ["N", 0.188, 0.9204, 0.6862], ["N", 0.9921, 0.2555, 0.7051], ["Si", 0.0855, 0.3943, 0.7476], ["Si", 0.5888, 0.7151, 0.7504], ["Si", 0.9325, 0.9049, 0.6151], ["Si", 0.8339, 0.2203, 0.6794], ["N", 0.5472, 0.6063, 0.5602], ["Si", 0.7411, 0.8264, 0.4449], ["N", 0.1118, 0.0301, 0.3113], ["Si", 0.4763, 0.8059, 0.4768], ["Si", 0.6367, 0.7892, 0.5562], ["N", 0.5155, 0.7199, 0.6923], ["Si", 0.8407, 0.67, 0.7075], ["N", 0.9514, 0.2168, 0.5376], ["N", 0.0333, 0.8597, 0.8543], ["Si", 0.0434, 0.1351, 0.6949], ["Si", 0.7698, 0.9221, 0.3414], ["N", 0.4622, 0.9386, 0.5068], ["N", 0.5008, 0.2101, 0.3103], ["N", 0.0024, 0.8854, 0.2216], ["N", 0.7893, 0.5574, 0.8185], ["N", 0.2323, 0.7942, 0.5901], ["Si", 0.5691, 0.7848, 0.2577], ["N", 0.309, 0.639, 0.6389], ["Si", 0.1617, 0.6247, 0.6135], ["N", 0.4431, 0.4402, 0.452], ["Si", 0.4352, 0.0649, 0.4816], ["Si", 0.1042, 0.243, 0.4981], ["N", 0.3332, 0.0771, 0.5285], ["N", 0.9345, 0.0936, 0.2322], ["N", 0.153, 0.3565, 0.8032], ["N", 0.9132, 0.787, 0.6591], ["Si", 0.0738, 0.4466, 0.305], ["N", 0.7022, 0.8884, 0.769], ["N", 0.2786, 0.9347, 0.2588], ["N", 0.645, 0.0925, 0.8938], ["N", 0.3466, 0.5487, 0.3763], ["Si", 0.3076, 0.3976, 0.4037], ["N", 0.149, 0.6327, 0.2882], ["N", 0.0902, 0.789, 0.3712], ["N", 0.9763, 0.7612, 0.7553], ["N", 0.2586, 0.4823, 0.7267], ["N", 0.5836, 0.1847, 0.5949], ["Si", 0.3591, 0.0339, 0.6728], ["Si", 0.4534, 0.7986, 0.6518], ["N", 0.3405, 0.9912, 0.4256], ["Si", 0.6223, 0.4799, 0.7774], ["N", 0.3398, 0.6814, 0.5146], ["N", 0.3429, 0.1496, 0.6272], ["Si", 0.4409, 0.9472, 0.3878], ["Si", 0.8337, 0.4332, 0.7955], ["N", 0.0721, 0.5042, 0.3708], ["Si", 0.5178, 0.3513, 0.3392], ["N", 0.8317, 0.3433, 0.8475], ["Si", 0.3235, 0.2717, 0.6556], ["Si", 0.8087, 0.1853, 0.8691], ["N", 0.533, 0.1207, 0.2169], ["N", 0.5939, 0.7767, 0.3249], ["N", 0.5961, 0.5145, 0.3137], ["Si", 0.9386, 0.2, 0.2779], ["N", 0.9229, 0.3456, 0.2745], ["N", 0.3449, 0.8107, 0.3414], ["Si", 0.9206, 0.5191, 0.6941], ["N", 0.3371, 0.2988, 0.3576], ["Si", 0.8698, 0.9266, 0.2264], ["N", 0.4979, 0.3581, 0.5521], ["Si", 0.1596, 0.9014, 0.4239], ["Si", 0.5971, 0.0434, 0.6137], ["N", 0.8048, 0.9051, 0.5773], ["N", 0.0868, 0.857, 0.4831], ["Si", 0.0573, 0.2249, 0.8449], ["Si", 0.1517, 0.9763, 0.5314], ["N", 0.591, 0.2235, 0.4764], ["N", 0.0611, 0.9815, 0.4076], ["N", 0.8359, 0.366, 0.659], ["N", 0.6015, 0.0953, 0.3866], ["N", 0.4783, 0.6178, 0.7959], ["Si", 0.4206, 0.1162, 0.2617], ["Si", 0.0864, 0.8056, 0.6361], ["N", 0.7719, 0.111, 0.627], ["Si", 0.4311, 0.4525, 0.5156], ["N", 0.0682, 0.899, 0.5862], ["Si", 0.6755, 0.3796, 0.5112], ["Si", 0.4374, 0.1888, 0.5736], ["Si", 0.0165, 0.8967, 0.3518], ["Si", 0.339, 0.4643, 0.782], ["N", 0.3487, 0.035, 0.8729], ["Si", 0.3331, 0.1997, 0.7526], ["N", 0.971, 0.4651, 0.7521], ["Si", 0.5127, 0.0598, 0.8574], ["N", 0.845, 0.8196, 0.3302], ["N", 0.6229, 0.3794, 0.3932], ["N", 0.6806, 0.6244, 0.7365], ["N", 0.6828, 0.4784, 0.6291], ["N", 0.5339, 0.8626, 0.5899], ["Si", 0.7674, 0.1124, 0.3846], ["Si", 0.6991, 0.0405, 0.7756], ["Si", 0.6225, 0.5058, 0.4337], ["N", 0.1154, 0.2996, 0.3034], ["N", 0.4648, 0.9619, 0.6599], ["N", 0.4105, 0.4418, 0.6445], ["N", 0.1294, 0.3082, 0.4325], ["Si", 0.3649, 0.821, 0.5528], ["N", 0.4422, 0.157, 0.7189], ["N", 0.7226, 0.5268, 0.4832], ["N", 0.7035, 0.8045, 0.2256], ["Si", 0.558, 0.4916, 0.6013], ["H", 0.6363, 0.1904, 0.2221], ["H", 0.5166, 0.0288, 0.2023], ["H", 0.2952, 0.2294, 0.2168], ["H", 0.9843, 0.7945, 0.2056], ["H", 0.1063, 0.1113, 0.9018], ["H", 0.3473, 0.0444, 0.9113], ["H", 0.0106, 0.3023, 0.9239], ["H", 0.7944, 0.3802, 0.8751]]}, "structure_after_r2scan": {"lattice_angstrom": [[11.0, 0.0, 0.0], [-5.5, 9.526, 0.0], [0.0, 0.0, 26.564]], "sites_fractional": [["Mo", 0.2283, 0.7458, 0.0603], ["S", 0.8952, 0.4119, 0.0019], ["S", 0.8942, 0.4131, 0.1198], ["Mo", 0.3957, 0.0796, 0.0604], ["S", 0.0614, 0.7472, 0.0019], ["S", 0.0616, 0.7437, 0.1192], ["Mo", 0.2294, 0.2462, 0.062], ["S", 0.8954, 0.9148, 0.0031], ["S", 0.8915, 0.9115, 0.1202], ["Mo", 0.3942, 0.5794, 0.0603], ["S", 0.0634, 0.2455, 0.0045], ["S", 0.0637, 0.2487, 0.1212], ["Mo", 0.5622, 0.9128, 0.0605], ["S", 0.2269, 0.5784, 0.0017], ["S", 0.229, 0.5804, 0.1198], ["Mo", 0.562, 0.4137, 0.0598], ["S", 0.2267, 0.0786, 0.0026], ["S", 0.2298, 0.0785, 0.1201], ["Mo", 0.7265, 0.7455, 0.0607], ["S", 0.3933, 0.4115, 0.0018], ["S", 0.397, 0.4145, 0.1198], ["Mo", 0.8955, 0.0809, 0.0627], ["S", 0.5613, 0.7461, 0.0014], ["S", 0.5593, 0.7448, 0.119], ["Mo", 0.7282, 0.2459, 0.0608], ["S", 0.3957, 0.9128, 0.0015], ["S", 0.3949, 0.9123, 0.1189], ["Mo", 0.8944, 0.5793, 0.0603], ["S", 0.5623, 0.2461, 0.0012], ["S", 0.5616, 0.2484, 0.1183], ["Mo", 0.0612, 0.9121, 0.0618], ["S", 0.7286, 0.5807, 0.0013], ["S", 0.7278, 0.5791, 0.1193], ["Mo", 0.062, 0.4132, 0.0615], ["S", 0.7316, 0.0798, 0.0031], ["S", 0.7267, 0.0797, 0.1206], ["N", 0.8508, 0.0968, 0.8142], ["Si", 0.9721, 0.9196, 0.4645], ["Si", 0.6567, 0.2437, 0.4145], ["Si", 0.5778, 0.1653, 0.7478], ["Si", 0.6751, 0.6513, 0.3403], ["Si", 0.8604, 0.9451, 0.7906], ["N", 0.9542, 0.2113, 0.8966], ["Si", 0.296, 0.7777, 0.272], ["N", 0.0396, 0.6199, 0.6535], ["N", 0.9894, 0.0649, 0.6326], ["Si", 0.3543, 0.5379, 0.6761], ["Si", 0.4277, 0.6994, 0.3629], ["N", 0.0696, 0.06, 0.5063], ["Si", 0.19, 0.5001, 0.5208], ["N", 0.4184, 0.3486, 0.7796], ["Si", 0.9386, 0.3636, 0.5367], ["Si", 0.0847, 0.9116, 0.7386], ["N", 0.8132, 0.0746, 0.3226], ["N", 0.9747, 0.9899, 0.7399], ["N", 0.2124, 0.1931, 0.7061], ["N", 0.7552, 0.9435, 0.4022], ["N", 0.8316, 0.2579, 0.4126], ["N", 0.2426, 0.3734, 0.525], ["Si", 0.1784, 0.0005, 0.8441], ["Si", 0.2077, 0.2061, 0.3082], ["Si", 0.7188, 0.3456, 0.6108], ["Si", 0.8764, 0.0764, 0.5872], ["N", 0.67, 0.6571, 0.406], ["N", 0.0838, 0.4734, 0.5729], ["N", 0.8785, 0.8476, 0.8383], ["N", 0.0383, 0.4423, 0.4822], ["Si", 0.9, 0.713, 0.8149], ["N", 0.2137, 0.0265, 0.7818], ["N", 0.4589, 0.8033, 0.4144], ["N", 0.6201, 0.7966, 0.4918], ["N", 0.7909, 0.3689, 0.5507], ["N", 0.1315, 0.1223, 0.8654], ["N", 0.6614, 0.336, 0.7639], ["N", 0.6977, 0.1225, 0.7246], ["N", 0.4219, 0.7718, 0.2396], ["N", 0.2779, 0.1609, 0.2474], ["Si", 0.1485, 0.9756, 0.2543], ["Si", 0.1379, 0.663, 0.3488], ["Si", 0.0145, 0.3749, 0.4216], ["N", 0.5424, 0.0392, 0.7962], ["N", 0.1762, 0.903, 0.6863], ["N", 0.9808, 0.2388, 0.7045], ["Si", 0.0741, 0.3774, 0.7468], ["Si", 0.5751, 0.6968, 0.7504], ["Si", 0.9214, 0.8873, 0.6146], ["Si", 0.8219, 0.2024, 0.679], ["N", 0.5371, 0.5887, 0.5593], ["Si", 0.7327, 0.8112, 0.4438], ["N", 0.1085, 0.0213, 0.3109], ["Si", 0.4662, 0.7883, 0.4758], ["Si", 0.6262, 0.7723, 0.5554], ["N", 0.5035, 0.7016, 0.6918], ["Si", 0.8295, 0.6545, 0.7081], ["N", 0.9408, 0.2002, 0.5372], ["N", 0.0215, 0.8423, 0.8546], ["Si", 0.0319, 0.1178, 0.6946], ["Si", 0.7633, 0.9075, 0.3396], ["N", 0.4515, 0.9207, 0.5055], ["N", 0.4807, 0.1895, 0.3129], ["N", 0.9985, 0.8731, 0.2215], ["N", 0.7777, 0.5399, 0.8176], ["N", 0.2218, 0.777, 0.5887], ["Si", 0.5646, 0.7754, 0.2561], ["N", 0.2983, 0.6218, 0.6378], ["Si", 0.1508, 0.6087, 0.6127], ["N", 0.4341, 0.4279, 0.4512], ["Si", 0.4254, 0.0483, 0.4811], ["Si", 0.0931, 0.2255, 0.4983], ["N", 0.3224, 0.0593, 0.5278], ["N", 0.939, 0.0881, 0.2294], ["N", 0.1415, 0.3405, 0.803], ["N", 0.9015, 0.7693, 0.6588], ["Si", 0.0676, 0.4353, 0.3046], ["N", 0.6891, 0.87, 0.7692], ["N", 0.2738, 0.9236, 0.2577], ["N", 0.6331, 0.0746, 0.8937], ["N", 0.336, 0.5324, 0.3735], ["Si", 0.2993, 0.3854, 0.4044], ["N", 0.1436, 0.618, 0.2864], ["N", 0.0836, 0.7765, 0.3692], ["N", 0.9653, 0.7446, 0.7556], ["N", 0.2468, 0.4633, 0.7257], ["N", 0.5723, 0.1673, 0.5944], ["Si", 0.3469, 0.0168, 0.6725], ["Si", 0.4423, 0.7811, 0.6511], ["N", 0.3312, 0.9752, 0.4245], ["Si", 0.6123, 0.461, 0.7768], ["N", 0.3296, 0.6636, 0.5135], ["N", 0.3306, 0.1319, 0.6267], ["Si", 0.4313, 0.9313, 0.3871], ["Si", 0.823, 0.4158, 0.7951], ["N", 0.0639, 0.4905, 0.3694], ["Si", 0.5169, 0.3438, 0.3378], ["N", 0.8207, 0.327, 0.8476], ["Si", 0.3101, 0.2536, 0.655], ["Si", 0.7962, 0.1673, 0.8686], ["N", 0.5379, 0.1182, 0.2201], ["N", 0.5861, 0.7606, 0.3231], ["N", 0.5993, 0.5026, 0.31], ["Si", 0.9321, 0.1847, 0.2766], ["N", 0.9178, 0.3318, 0.272], ["N", 0.3378, 0.796, 0.3396], ["Si", 0.9097, 0.5022, 0.6934], ["N", 0.3353, 0.2959, 0.354], ["Si", 0.8698, 0.9202, 0.2201], ["N", 0.49, 0.341, 0.5503], ["Si", 0.1502, 0.8855, 0.4233], ["Si", 0.5858, 0.0265, 0.6136], ["N", 0.7936, 0.8881, 0.577], ["N", 0.0763, 0.8399, 0.4821], ["Si", 0.0454, 0.2084, 0.8445], ["Si", 0.141, 0.9577, 0.5313], ["N", 0.5803, 0.2079, 0.4751], ["N", 0.052, 0.9667, 0.4071], ["N", 0.8238, 0.3482, 0.6589], ["N", 0.5926, 0.0799, 0.3845], ["N", 0.4614, 0.6039, 0.7958], ["Si", 0.4134, 0.1028, 0.2606], ["Si", 0.0746, 0.7886, 0.6364], ["N", 0.76, 0.0931, 0.6267], ["Si", 0.4209, 0.4375, 0.5153], ["N", 0.057, 0.8811, 0.586], ["Si", 0.6614, 0.3631, 0.5112], ["Si", 0.4255, 0.1705, 0.5733], ["Si", 0.0099, 0.8849, 0.3508], ["Si", 0.3269, 0.4477, 0.7816], ["N", 0.3362, 0.0166, 0.8727], ["Si", 0.3226, 0.1839, 0.7524], ["N", 0.9598, 0.4484, 0.7516], ["Si", 0.5003, 0.0413, 0.8574], ["N", 0.8395, 0.8066, 0.3286], ["N", 0.6145, 0.3655, 0.3922], ["N", 0.6675, 0.6064, 0.7367], ["N", 0.6725, 0.4618, 0.6286], ["N", 0.5232, 0.8455, 0.5891], ["Si", 0.7589, 0.097, 0.3831], ["Si", 0.6854, 0.0216, 0.7751], ["Si", 0.6137, 0.492, 0.4331], ["N", 0.1104, 0.2909, 0.3008], ["N", 0.4528, 0.9441, 0.6594], ["N", 0.3992, 0.4238, 0.6435], ["N", 0.1218, 0.2944, 0.4313], ["Si", 0.3551, 0.8036, 0.5521], ["N", 0.4311, 0.1413, 0.7183], ["N", 0.712, 0.5112, 0.4826], ["N", 0.7025, 0.8043, 0.2247], ["Si", 0.5467, 0.4733, 0.6009], ["H", 0.6391, 0.1939, 0.2255], ["H", 0.5272, 0.0333, 0.2015], ["H", 0.2913, 0.2168, 0.2154], ["H", 0.9806, 0.7797, 0.2078], ["H", 0.0916, 0.0924, 0.901], ["H", 0.3326, 0.0226, 0.9111], ["H", 0.9982, 0.2923, 0.9211], ["H", 0.7837, 0.3652, 0.8749]]}, "definitions": "The barrier for holes is the channel's valence edge less the insulator's, and that for electrons is the insulator's conduction edge less the channel's. By our own rule, the glass's valence edge passes over one filled level for every 20 anions, which in oxides usually puts it 0.2 to 0.7 eV under the highest, and with nitrogen can put it further. Its conduction edge passes over up to as many empty levels that are spread over fewer than ten atoms.", "run_times": ["r²SCAN and HSE06 on the channel in our DFT code, 2 runs (3 to 12 atoms): 8 to 30 s each on 16 vCPUs (AMD EPYC, Intel Xeon).", "melt, quench and vibrations of the glass with PET-MAD, 6 runs (133 atoms): 1,193 to 2,616 s each on 4 vCPUs (AMD EPYC, Intel Xeon).", "r²SCAN relaxation of the glass in our DFT code, 4 runs (133 atoms): 79 to 290 s each on 16 vCPUs (AMD EPYC, Intel Xeon).", "levels of the glass in our DFT code, once with HSE06 and twice with dielectric-dependent PBE0, 4 runs (133 atoms): 159 to 554 s each on 16 vCPUs (AMD EPYC).", "r²SCAN relaxation of the glass in our DFT code, with no result, 2 runs: 426 to 489 s each on 16 vCPUs (AMD EPYC, Intel Xeon).", "melt and quench of the film with PET-MAD, 16 runs (160 atoms): 2,621 to 3,256 s each on 4 vCPUs (AMD EPYC).", "relaxation of the sheet on the film with PET-MAD and D3, 16 runs (196 atoms): 374 to 828 s each on 4 vCPUs (AMD EPYC, Intel Xeon).", "r²SCAN+rVV10 relaxation of the stack in our DFT code, 16 runs (196 atoms): 67 to 146 s each on 16 vCPUs (AMD EPYC)."]}